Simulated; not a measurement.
{"formula": "LaInO", "space_group": "P4/nmm", "property": "surface energy and work function", "of": {"face": "(0 0 1)", "terminations": ["In, with In at 1.30 Å beneath it as cut", "La, with 2 O at 1.20 Å beneath it as cut"]}, "method": {"name": "r²SCAN on a slab", "program": "dft", "known_error": "In our r²SCAN tests, work functions were 0.2 eV too low on average and up to 0.7 (37 faces of 16 crystals), and five elements' mean surface energies within 21% of measurement; compounds' are untested."}, "notes": ["The surface stress is rough: in our test on one face of a metal, it went from 0.8 to 1.9 N/m with the mesh and the thickness.", "The cut breaks 29.9 La–In (3.74 to 3.78 Å) bonds per nm², for the two new faces together.", "The slab's two sides differ, so its energy and stress are their means, and any pair of numbers is in the order of the terminations.", "The slab is bare and stoichiometric. A learned potential (PET-OMat) chose its cut and starting positions, from which r²SCAN relaxed it, with its middle held. A reconstruction may have been missed, and no other thickness was tried."], "structure": {"origin_choice": 2, "cell": {"a": 4.089, "c": 8.576}, "sites": [["La", "2c", 0.25, 0.25, 0.1398], ["In", "2c", 0.25, 0.25, 0.5757], ["O", "2a", 0.75, 0.25, 0]], "relaxed_in": "r²SCAN", "starting_structure": "a calculated one from the Alexandria database", "slab": {"atoms": 12, "thickness_A": 17.2, "surface_cell": {"a": 4.09, "b": 4.09, "gamma": 90.0}}}, "values": {"mean_surface_energy_J_per_m2": 0.91, "work_function_eV": [4.05, 3.38], "mean_tensile_surface_stress_averaged_over_directions_N_per_m": -0.5, "outer_atoms_move_out_from_slab_middle_A": [{"In": -0.12}, {"La": -0.15}]}, "ground_state": {"method": "r²SCAN", "program": "dft", "energy_above_hull_meV_per_atom": 29, "magnetic_order": "none"}, "run_times": {"this_property": ["The learned potential PET-OMat, first guess at the structure, which DFT may not use (6 atoms): 10 s on 4 vCPUs (AMD EPYC).", "The learned potential PET-OMat, screening and relaxations of candidate slabs, 3 runs (at most 112 atoms): from 38 s (1 face) to 2.7 min (12 faces) on 16 vCPUs, summing to 4.3 min.", "r²SCAN relaxation in a fixed cell, 4 runs (cell with vacuum): from 15 s (12 atoms, 81 k-points, 5 steps) to 1.8 min (48 atoms, 27 k-points, 8 steps) on 16 vCPUs (AMD EPYC), summing to 3.2 min.", "r²SCAN single point (24 atoms, 84 k-points, cell with vacuum): 4 s on one H100 GPU.", "r²SCAN single point, 4 runs: from 18 s (6 atoms, 1,568 k-points) to 54 s (12 atoms, 196 k-points, cell with vacuum) on 4 vCPUs, summing to 2.2 min.", "r²SCAN single point, 3 runs: from 20 s (12 atoms, 896 k-points) to 2.2 min (48 atoms, 56 k-points, cell with vacuum) on 16 vCPUs (AMD EPYC), summing to 3.2 min.", "Together these used 3.0 vCPU-hours and 4 s of an H100.", "These runs were for 4 cuts of its faces together."]}}